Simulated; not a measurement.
{"material": "Nb(110) on TiSi-ended Ti₅Si₃(0001) (Mn₅Si₃ structure)", "family": "metal films on silicides and a germanide", "design": {"metal": "Nb(110)", "substrate": "Ti5Si3(0001):TiSi"}, "interface": "Nb(110) on TiSi-ended Ti₅Si₃(0001) (Mn₅Si₃ structure)", "metal_structure": "bcc", "model": "A clean film on a clean face, at 0 K. It is strained to a common cell with at least six of its atoms to a layer, and never to a smaller one or a multiple of that, even where the two lattices match, so it usually meets the face at many different sites. The work of adhesion is the work to part them, or twice the metal's surface energy if that is less. The contact angle follows from it by the Young–Dupré equation.", "method": "r²SCAN+rVV10 with PAW at 450 eV, in the DFT code. The learned potential PET-MAD searched for the face's reconstruction and the film's placing, and DFT relaxed the lowest that it found, with the ceramic's lower half held and the film's outer layers rigid. There is no dipole correction. Each material's crystal and surface energy, and an insulator's band edges, were calculated once beforehand, and aren't among this design's timed runs.", "check_against_measurements": {"summary": "No measurement of wetting was found for these crystals, so the values are unchecked. On insulating oxides and halides, the same method's changes were 0.73 J/m² off, against 0.84 for predicting none.", "properties": {}}, "warnings": ["This face's ending names its highest atoms, or an ionic crystal's highest cation, which needn't make up its whole outer plane."], "work_of_adhesion_J_per_m2": 4.02, "work_to_part_J_per_m2": 4.02, "work_to_part_before_sides_relax_J_per_m2": 4.53, "work_to_part_by_PET_MAD_J_per_m2": 3.58, "given_back_as_sides_relax_J_per_m2": {"film": 0.32, "ceramic": 0.2}, "contact_angle_degrees": 52, "metal_surface_energy_J_per_m2": 2.48, "ceramic_surface_energy_mean_of_both_faces_J_per_m2": 2.35, "first_layer_above_highest_ceramic_atom_angstrom": 1.91, "first_layer_to_nearest_ceramic_atom": {"Nb–Ti": {"least_angstrom": 2.6, "mean_angstrom": 2.82, "film_atoms": 18, "film_atoms_near_the_least": 16, "near_means_within_angstrom": 0.35}, "Nb–Si": {"least_angstrom": 2.51, "mean_angstrom": 2.65, "film_atoms": 18, "film_atoms_near_the_least": 17, "near_means_within_angstrom": 0.35}}, "in_the_top_angstrom_of_a_cell_of_the_bare_face": "3 Si and 3 Ti", "area_angstrom2": 143.5, "film_principal_strains": [0.0492, -0.0106], "angle_as_laid_between_film_shortest_in_plane_bond_and_face_shortest_repeat_degrees": 13.9, "k_mesh": [4, 2, 1], "crystals": ["Ti₅Si₃ is indexed in P63/mcm, with a = 7.432 Å, c = 5.100 Å, as DFT relaxed it. It started from the Crystallography Open Database's entry 1541130, which PET-MAD relaxed first."], "structure_relaxed_by_PET_MAD": {"cell_angstrom": [[-3.716, -6.436, 0.0], [14.864, -12.872, 0.0], [0.0, 0.0, 29.065]], "elements": ["Ti", "Ti", "Ti", "Ti", "Ti", "Ti", "Ti", "Ti", "Ti", "Si", "Si", "Si", "Si", "Si", "Si", "Si", "Si", "Si", "Ti", "Ti", "Ti", "Ti", "Ti", "Ti", "Ti", "Ti", "Ti", "Ti", "Ti", "Ti", "Ti", "Ti", "Ti", "Si", "Si", "Si", "Si", "Si", "Si", "Si", "Si", "Si", "Ti", "Ti", "Ti", "Ti", "Ti", "Ti", "Ti", "Ti", "Ti", "Ti", "Ti", "Ti", "Ti", "Ti", "Ti", "Si", "Si", "Si", "Si", "Si", "Si", "Si", "Si", "Si", "Ti", "Ti", "Ti", "Ti", "Ti", "Ti", "Ti", "Ti", "Ti", "Ti", "Ti", "Ti", "Ti", "Ti", "Ti", "Si", "Si", "Si", "Si", "Si", "Si", "Si", "Si", "Si", "Ti", "Ti", "Ti", "Ti", "Ti", "Ti", "Nb", "Nb", "Nb", "Nb", "Nb", "Nb", "Nb", "Nb", "Nb", "Nb", "Nb", "Nb", "Nb", "Nb", "Nb", "Nb", "Nb", "Nb", "Nb", "Nb", "Nb", "Nb", "Nb", "Nb", "Nb", "Nb", "Nb", "Nb", "Nb", "Nb", "Nb", "Nb", "Nb", "Nb", "Nb", "Nb", "Nb", "Nb", "Nb", "Nb", "Nb", "Nb", "Nb", "Nb", "Nb", "Nb", "Nb", "Nb", "Nb", "Nb", "Nb", "Nb", "Nb", "Nb", "Nb", "Nb", "Nb", "Nb", "Nb", "Nb", "Nb", "Nb", "Nb", "Nb", "Nb", "Nb", "Nb", "Nb", "Nb", "Nb", "Nb", "Nb"], "positions_angstrom": [[9.096, -12.916, 14.115], [-1.832, -6.343, 14.399], [5.517, -6.457, 14.31], [10.149, -17.69, 14.333], [2.985, -4.858, 14.318], [6.504, -11.601, 14.102], [-0.893, -1.401, 14.394], [2.956, -7.989, 14.206], [6.438, -14.515, 14.274], [11.748, -12.806, 14.642], [0.946, -6.445, 14.619], [4.406, -12.989, 14.056], [8.843, -15.37, 14.376], [1.601, -2.479, 14.547], [5.231, -9.176, 14.59], [-2.375, -3.752, 14.487], [1.585, -10.262, 14.484], [8.812, -10.451, 14.608], [11.088, -14.925, 13.198], [0.094, -8.541, 13.231], [7.381, -8.774, 13.363], [11.063, -10.753, 13.304], [0.025, -4.261, 13.491], [3.754, -10.717, 13.258], [12.956, -12.856, 11.946], [1.867, -6.426, 11.926], [5.65, -12.9, 11.776], [8.314, -14.467, 11.855], [0.952, -1.597, 11.965], [4.676, -8.062, 11.882], [-2.806, -4.81, 11.95], [4.683, -4.836, 11.911], [8.347, -11.251, 11.856], [10.327, -12.857, 11.8], [-0.778, -6.397, 11.928], [6.693, -6.471, 11.934], [9.645, -16.756, 11.902], [2.269, -3.886, 11.934], [5.957, -10.362, 11.808], [-1.456, -2.518, 11.969], [2.282, -8.968, 11.839], [9.662, -9.005, 11.844], [11.145, -10.726, 10.59], [0.007, -4.268, 10.662], [3.709, -10.745, 10.583], [11.159, -15.028, 10.601], [-0.003, -8.567, 10.613], [7.422, -8.589, 10.602], [9.289, -12.872, 9.332], [-1.859, -6.436, 9.332], [5.573, -6.436, 9.332], [10.219, -17.7, 9.332], [2.787, -4.828, 9.332], [6.503, -11.264, 9.332], [-0.929, -1.608, 9.332], [2.787, -8.044, 9.332], [6.503, -14.481, 9.332], [11.949, -12.872, 9.332], [0.801, -6.436, 9.332], [4.517, -12.872, 9.332], [8.889, -15.396, 9.332], [1.457, -2.524, 9.332], [5.173, -8.96, 9.332], [-2.259, -3.912, 9.332], [1.457, -10.348, 9.332], [8.889, -10.348, 9.332], [11.148, -15.017, 8.001], [-0.0, -8.581, 8.001], [7.432, -8.581, 8.001], [11.148, -10.727, 8.001], [0.001, -4.291, 8.001], [3.716, -10.727, 8.001], [12.989, -12.872, 6.938], [1.842, -6.436, 6.938], [5.557, -12.872, 6.938], [8.369, -14.496, 6.937], [0.937, -1.623, 6.937], [4.653, -8.059, 6.937], [-2.778, -4.812, 6.937], [4.653, -4.812, 6.937], [8.369, -11.248, 6.937], [10.355, -12.872, 6.653], [-0.793, -6.436, 6.653], [6.639, -6.436, 6.653], [9.686, -16.777, 6.653], [2.255, -3.905, 6.653], [5.971, -10.341, 6.653], [-1.462, -2.532, 6.656], [2.254, -8.968, 6.656], [9.686, -8.968, 6.656], [11.147, -10.726, 5.5], [-0.001, -4.29, 5.5], [3.715, -10.726, 5.5], [11.148, -15.017, 5.5], [0.0, -8.581, 5.5], [7.432, -8.581, 5.5], [7.763, -24.247, 16.723], [10.052, -22.458, 16.684], [12.206, -20.572, 16.809], [10.737, -25.242, 16.786], [12.926, -23.481, 16.629], [11.449, -28.0, 16.189], [13.842, -26.261, 16.658], [16.035, -24.5, 16.72], [14.638, -29.151, 16.46], [17.055, -27.195, 16.721], [19.374, -25.429, 16.53], [17.959, -30.02, 16.544], [20.169, -28.173, 16.711], [18.878, -33.014, 16.558], [21.05, -31.202, 16.549], [23.236, -29.59, 16.515], [21.949, -34.236, 16.155], [9.278, -19.55, 16.853], [9.894, -17.128, 18.928], [8.424, -21.808, 18.908], [10.718, -20.058, 19.061], [9.253, -24.654, 19.006], [11.585, -22.898, 18.975], [13.856, -21.122, 18.938], [12.366, -25.774, 18.945], [14.63, -23.948, 18.94], [13.167, -28.598, 18.854], [15.458, -26.825, 18.967], [17.77, -24.962, 18.931], [16.308, -29.623, 18.892], [18.612, -27.814, 18.944], [17.187, -32.442, 18.923], [19.43, -30.693, 18.91], [21.739, -28.911, 18.901], [20.288, -33.588, 18.836], [22.498, -31.804, 18.936], [7.746, -24.113, 21.234], [10.016, -22.325, 21.234], [12.287, -20.537, 21.234], [10.842, -25.186, 21.234], [13.113, -23.398, 21.234], [11.668, -28.046, 21.234], [13.939, -26.258, 21.234], [16.209, -24.47, 21.234], [14.764, -29.119, 21.234], [17.035, -27.331, 21.234], [19.306, -25.543, 21.234], [17.861, -30.191, 21.234], [20.132, -28.404, 21.234], [18.687, -33.052, 21.234], [20.958, -31.264, 21.234], [23.228, -29.476, 21.234], [21.783, -34.125, 21.234], [9.191, -19.465, 21.234], [9.913, -17.14, 23.565], [8.468, -21.789, 23.565], [10.739, -20.001, 23.565], [9.294, -24.649, 23.565], [11.565, -22.862, 23.565], [13.835, -21.074, 23.565], [12.39, -25.722, 23.565], [14.661, -23.934, 23.565], [13.216, -28.582, 23.565], [15.487, -26.795, 23.565], [17.758, -25.007, 23.565], [16.313, -29.655, 23.565], [18.584, -27.867, 23.565], [17.138, -32.516, 23.565], [19.409, -30.728, 23.565], [21.68, -28.94, 23.565], [20.235, -33.588, 23.565], [22.506, -31.8, 23.565]]}, "structure_relaxed_by_DFT": {"cell_angstrom": [[-3.716, -6.436, 0.0], [14.864, -12.872, 0.0], [0.0, 0.0, 29.065]], "elements": ["Ti", "Ti", "Ti", "Ti", "Ti", "Ti", "Ti", "Ti", "Ti", "Si", "Si", "Si", "Si", "Si", "Si", "Si", "Si", "Si", "Ti", "Ti", "Ti", "Ti", "Ti", "Ti", "Ti", "Ti", "Ti", "Ti", "Ti", "Ti", "Ti", "Ti", "Ti", "Si", "Si", "Si", "Si", "Si", "Si", "Si", "Si", "Si", "Ti", "Ti", "Ti", "Ti", "Ti", "Ti", "Ti", "Ti", "Ti", "Ti", "Ti", "Ti", "Ti", "Ti", "Ti", "Si", "Si", "Si", "Si", "Si", "Si", "Si", "Si", "Si", "Ti", "Ti", "Ti", "Ti", "Ti", "Ti", "Ti", "Ti", "Ti", "Ti", "Ti", "Ti", "Ti", "Ti", "Ti", "Si", "Si", "Si", "Si", "Si", "Si", "Si", "Si", "Si", "Ti", "Ti", "Ti", "Ti", "Ti", "Ti", "Nb", "Nb", "Nb", "Nb", "Nb", "Nb", "Nb", "Nb", "Nb", "Nb", "Nb", "Nb", "Nb", "Nb", "Nb", "Nb", "Nb", "Nb", "Nb", "Nb", "Nb", "Nb", "Nb", "Nb", "Nb", "Nb", "Nb", "Nb", "Nb", "Nb", "Nb", "Nb", "Nb", "Nb", "Nb", "Nb", "Nb", "Nb", "Nb", "Nb", "Nb", "Nb", "Nb", "Nb", "Nb", "Nb", "Nb", "Nb", "Nb", "Nb", "Nb", "Nb", "Nb", "Nb", "Nb", "Nb", "Nb", "Nb", "Nb", "Nb", "Nb", "Nb", "Nb", "Nb", "Nb", "Nb", "Nb", "Nb", "Nb", "Nb", "Nb", "Nb"], "positions_angstrom": [[9.114, -12.921, 14.087], [-1.816, -6.358, 14.375], [5.528, -6.454, 14.299], [10.134, -17.686, 14.308], [2.996, -4.847, 14.291], [6.501, -11.606, 14.077], [-0.927, -1.421, 14.4], [2.948, -8.017, 14.179], [6.435, -14.529, 14.25], [11.743, -12.79, 14.644], [0.981, -6.441, 14.597], [4.406, -13.006, 14.048], [8.837, -15.376, 14.35], [1.573, -2.49, 14.508], [5.239, -9.161, 14.559], [-2.382, -3.772, 14.451], [1.595, -10.268, 14.431], [8.796, -10.459, 14.561], [11.082, -14.921, 13.179], [0.078, -8.541, 13.217], [7.395, -8.767, 13.315], [11.057, -10.749, 13.276], [0.019, -4.297, 13.462], [3.784, -10.721, 13.224], [12.967, -12.855, 11.921], [1.867, -6.436, 11.907], [5.625, -12.901, 11.751], [8.318, -14.466, 11.833], [0.951, -1.608, 11.945], [4.661, -8.046, 11.858], [-2.809, -4.807, 11.92], [4.684, -4.834, 11.88], [8.344, -11.267, 11.844], [10.338, -12.859, 11.775], [-0.78, -6.4, 11.9], [6.699, -6.469, 11.934], [9.644, -16.747, 11.902], [2.27, -3.895, 11.915], [5.954, -10.358, 11.802], [-1.462, -2.525, 11.979], [2.273, -8.982, 11.834], [9.658, -9.009, 11.824], [11.153, -10.727, 10.585], [-0.0, -4.266, 10.654], [3.708, -10.744, 10.579], [11.164, -15.031, 10.592], [-0.003, -8.572, 10.607], [7.415, -8.59, 10.59], [9.289, -12.872, 9.332], [-1.859, -6.436, 9.332], [5.573, -6.436, 9.332], [10.219, -17.7, 9.332], [2.787, -4.828, 9.332], [6.503, -11.264, 9.332], [-0.929, -1.608, 9.332], [2.787, -8.044, 9.332], [6.503, -14.481, 9.332], [11.949, -12.872, 9.332], [0.801, -6.436, 9.332], [4.517, -12.872, 9.332], [8.889, -15.396, 9.332], [1.457, -2.524, 9.332], [5.173, -8.96, 9.332], [-2.259, -3.912, 9.332], [1.457, -10.348, 9.332], [8.889, -10.348, 9.332], [11.148, -15.017, 8.001], [-0.0, -8.581, 8.001], [7.432, -8.581, 8.001], [11.148, -10.727, 8.001], [0.001, -4.291, 8.001], [3.716, -10.727, 8.001], [12.989, -12.872, 6.938], [1.842, -6.436, 6.938], [5.557, -12.872, 6.938], [8.369, -14.496, 6.937], [0.937, -1.623, 6.937], [4.653, -8.059, 6.937], [-2.778, -4.812, 6.937], [4.653, -4.812, 6.937], [8.369, -11.248, 6.937], [10.355, -12.872, 6.653], [-0.793, -6.436, 6.653], [6.639, -6.436, 6.653], [9.686, -16.777, 6.653], [2.255, -3.905, 6.653], [5.971, -10.341, 6.653], [-1.462, -2.532, 6.656], [2.254, -8.968, 6.656], [9.686, -8.968, 6.656], [11.147, -10.726, 5.5], [-0.001, -4.29, 5.5], [3.715, -10.726, 5.5], [11.148, -15.017, 5.5], [0.0, -8.581, 5.5], [7.432, -8.581, 5.5], [7.763, -24.258, 16.668], [10.029, -22.459, 16.654], [12.248, -20.583, 16.78], [10.752, -25.222, 16.736], [12.926, -23.493, 16.567], [11.456, -28.009, 16.134], [13.88, -26.261, 16.614], [16.054, -24.476, 16.67], [14.638, -29.142, 16.44], [17.084, -27.193, 16.672], [19.4, -25.402, 16.507], [17.955, -30.019, 16.498], [20.153, -28.187, 16.656], [18.907, -33.034, 16.516], [21.019, -31.236, 16.494], [23.218, -29.65, 16.462], [21.955, -34.272, 16.098], [9.289, -19.552, 16.835], [9.871, -17.158, 18.841], [8.414, -21.805, 18.839], [10.744, -20.031, 18.987], [9.25, -24.656, 18.909], [11.595, -22.921, 18.874], [13.874, -21.127, 18.859], [12.371, -25.766, 18.859], [14.644, -24.003, 18.857], [13.19, -28.597, 18.787], [15.484, -26.796, 18.89], [17.775, -24.965, 18.849], [16.309, -29.6, 18.825], [18.63, -27.783, 18.86], [17.206, -32.442, 18.85], [19.426, -30.682, 18.823], [21.723, -28.923, 18.816], [20.268, -33.594, 18.76], [22.479, -31.799, 18.85], [7.748, -24.11, 21.1], [10.019, -22.323, 21.1], [12.29, -20.535, 21.1], [10.845, -25.183, 21.1], [13.116, -23.395, 21.1], [11.671, -28.044, 21.1], [13.942, -26.256, 21.1], [16.212, -24.468, 21.1], [14.767, -29.116, 21.1], [17.038, -27.328, 21.1], [19.309, -25.541, 21.1], [17.864, -30.189, 21.1], [20.135, -28.401, 21.1], [18.69, -33.049, 21.1], [20.96, -31.262, 21.1], [23.231, -29.474, 21.1], [21.786, -34.122, 21.1], [9.194, -19.462, 21.1], [9.916, -17.138, 23.431], [8.471, -21.786, 23.431], [10.742, -19.998, 23.431], [9.297, -24.647, 23.431], [11.568, -22.859, 23.431], [13.838, -21.071, 23.431], [12.393, -25.719, 23.431], [14.664, -23.932, 23.431], [13.219, -28.58, 23.431], [15.49, -26.792, 23.431], [17.761, -25.004, 23.431], [16.316, -29.653, 23.431], [18.586, -27.865, 23.431], [17.141, -32.513, 23.431], [19.412, -30.725, 23.431], [21.683, -28.938, 23.431], [20.238, -33.586, 23.431], [22.509, -31.798, 23.431]]}, "notes_on_the_results": {"warnings": ["The ceramic's top, from which the height is taken, is at its highest Si, and 0.22 Å above the bare face's. Of the atoms in its outer 1 Å, 4 of 9 Si have risen by 0.13 to 0.22 Å, 3 of 10 Ti have risen by 0.12 to 0.15 Å, 1 of 9 Si has sunk by 0.38 Å and 2 of 10 Ti have sunk by 0.17 to 0.18 Å. The rest have kept their heights within 0.1 Å."]}, "run_times": ["search of a film's placings with PET-MAD (168 atoms): 125 s on 16 vCPUs (AMD EPYC).", "r²SCAN+rVV10 relaxation of a slab (168 atoms): 734 s on 60 vCPUs (Intel Xeon).", "r²SCAN+rVV10 relaxation of a slab, 4 runs (72 to 96 atoms): 56 to 706 s each on 16 vCPUs (AMD EPYC)."]}